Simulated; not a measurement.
{"layers_of": "CH3O", "formula": "CH3O", "series": "Only the coverage changes.", "face": "θ-CuAl₂(101)", "about": "Part of a network of reactions for the thermal atomic layer deposition of CuAl2 on itself. The slab was cut from the crystal at rev-vdW-DF2's lattice (a = 6.044, c = 4.870 Å), and is 6.3 Å thick, with its lowest 42% of atoms held and Al and Cu outermost. In rev-vdW-DF2 its surface energy is 20% above that of the lowest face that was tried, (001), at chemical potentials midway between those of the film's equilibria with its two neighbouring solids. In rev-vdW-DF2's tests of this slab with Cl, CO and an adatom, a finer k-mesh than the energies' moved an energy of adsorption by up to 0.03 eV (2.5%), a wider cell (where the site was the same) by 0.01 eV (1.1%), and more held layers by 0.11 eV (10.4%), where the percentages are of those energies' mean size. By rev-vdW-DF2's static energies this ending would take up more Al even at the film's Al-poor limit, so a lone fragment here binds to a face that would probably be partly covered. The film is taken to be this form of the crystal, though it may grow in another, or be amorphous.", "method": "Plane-wave PAW DFT in our DFT code. rev-vdW-DF2 made the structures and vibrations, from starts that learned potentials proposed, and r²SCAN+rVV10, optB88-vdW and RPBE are single points on those structures. optB88-vdW is close kin to rev-vdW-DF2, so their agreement shows little. RPBE has no dispersion, so it binds large fragments too weakly, to the slab and to each other. A star marks what is adsorbed. Energies are electronic, with no zero-point energy unless they say so. PET-MAD ran with D3 dispersion. The slab is Al48Cu24, with its lowest 30 atoms held, in a cell of 1.41 nm² by 25 Å, with a dipole correction. Its k-mesh is 2×2 shifted for structures and 3×3 shifted for energies, which are extrapolated from a Gaussian smearing of 0.2 eV. Each energy had a search for lower electronic states. rev-vdW-DF2's also tested for a magnet, and the other methods have spin only where it found one. Each layer is the lowest that was found with every copy whole and touching the slab, and with no atom of the slab over about 1.8 Å from its site. It has to repeat with the cell, so an order that doesn't fit is missed. Copies may not come within bonding distance, of about 1.25 single bonds, except by metal, Si or B atoms, or as bare P. Nothing here tests a layer against breaking up, or against a compound of the film.", "known_errors": ["Against 9 binding energies of H, O and small molecules on Ru, Rh and Ir, derived from measurements, the mean absolute error was 0.33 eV (29% of the mean size) in rev-vdW-DF2, 0.49 (43%) in r²SCAN+rVV10, 0.33 (29%) in optB88-vdW and 0.29 (25%) in RPBE. In rev-vdW-DF2, all of them were too strong. RPBE's error is mostly that of NH₃ and two alkanes, which it binds too weakly or not at all. In rev-vdW-DF2, 7 differences between them of over 0.2 eV (0.61 on average) were 25% off, and 100% had the right sign. So rev-vdW-DF2 missed our pass mark (0.2 eV and 25%, with differences under 50% off and 85% right in sign). Trends between faces are barely tested. No measured case had a halogen, a precursor or a large ligand, or was on Mo or a compound.", "Against the 7 densest layers seen in vacuum on Ru and Rh, the mean absolute error was 0.10 of a layer (17% of the mean size) in rev-vdW-DF2, 0.14 (23%) in r²SCAN+rVV10, 0.10 (17%) in optB88-vdW and 0.08 (14%) in RPBE. Ours end where one more molecule binds by under 30 kT, partly at assumed temperatures, and Cl's and Br's were 56% and 31% too dense in rev-vdW-DF2, though slow sticking may limit the measured ones. Against 2 measured falls of binding with coverage on Ru, the mean absolute error was 0.18 eV (41% of the mean size) in rev-vdW-DF2, 0.15 (34%) in r²SCAN+rVV10, 0.18 (40%) in optB88-vdW and 0.07 (16%) in RPBE. So rev-vdW-DF2 met our pass mark (20% in the layers, and 0.2 eV and 50% in the falls). No measured case was of a large ligand, or on Mo or a compound.", "For 42 random fragments and faces, a search twice as long from another seed differed by 0.010 eV a copy on average over 216 counts (4% of their mean change with coverage), and 0.24 at worst, where no atom of the slab had moved by over 0.8 Å. Where one had, it was 0.037 eV a copy on average over 69 counts (11% of their mean change with coverage), and 0.23 at worst.", "In 54 random cases with no spin in the narrower cells, VASP's r²SCAN+rVV10 gave the changes in a copy's mean energy with coverage within 0.011 eV of this program's on average (2.4% of their mean size), and 0.05 eV at worst."], "search": "At each count the learned potential PET-MAD began 80 to 96 relaxations, of ordered and random arrangements and of changes to the lowest. Another learned potential also ranked the lowest, with short anneals. DFT relaxed up to 5 of each count, and a lower one may exist.", "reaction": "CH4(g) + H2O(g) → CH3O* + 1.5 H2(g)", "how_to_read": "A further copy's energy is the mean for those added since the row before. Structures have z from the clean slab's highest atom, and leave out H. Distances between copies leave out H. Only the last listed copy vibrates, with everything else still, and it needn't be a typical one.", "clean_face_in_rev-vdW-DF2": {"sides_Å": [[12.09, 0.0], [-3.02, 11.64]], "repeats_of_its_smallest_cell": 6, "work_function_eV": 4.6, "highest_atoms_Å": "Cu -0.02 5.92 -2.20; Cu 6.03 5.92 -2.20; Cu 3.01 2.04 -2.20; Cu 9.05 2.04 -2.20; Cu 9.05 9.81 -2.20; Cu 3.01 9.81 -2.20; Al 10.03 4.37 -1.84; Al 3.99 4.37 -1.84; Al 0.96 0.49 -1.84; Al 7.01 0.49 -1.84; Al 7.01 8.26 -1.84; Al 0.96 8.26 -1.84; Al 2.02 5.88 -0.70; Al 8.06 5.88 -0.70; Al 5.04 2.00 -0.70; Al 11.09 1.99 -0.70; Al -1.00 9.76 -0.70; Al 5.04 9.76 -0.70; Cu 0.02 4.31 -0.32; Cu 6.06 4.31 -0.31; Cu 3.04 0.43 -0.31; Cu 9.08 0.42 -0.32; Cu 9.08 8.19 -0.32; Cu 3.04 8.19 -0.32; Al 4.68 6.40 0.00; Al -1.36 6.40 0.00; Al 7.71 2.52 0.00; Al 1.66 2.52 0.00; Al 1.66 10.29 0.00; Al 7.71 10.28 0.00"}, "layers": [{"copies": 1, "per_nm²": 0.7, "each_further_copy_eV": {"rev-vdW-DF2": -0.16, "r²SCAN+rVV10": -0.22, "optB88-vdW": -0.28, "RPBE": 0.44, "range": "0.72 eV, 262% of their mean size (0.12 eV without RPBE)", "signs": "differ, but only by RPBE's"}, "in_rev-vdW-DF2": {"copies_by_their_bonds": {"O to 1 Al and 1 Cu": 1}, "bonds_to_the_slab_Å": {"O–Al": "1.77", "O–Cu": "2.12"}, "mean_bader_charge_e": -0.81, "work_function_eV": 4.34, "largest_move_of_a_slab_atom_Å": 0.3, "the_last_copy's_wavenumbers_cm-1": "46 94 107 166 255 448 1023 1133 1149 1420 1437 1444 2910 2977 3003", "structure_Å": "C -1.15 5.23 2.44; O -0.60 5.63 1.18"}}, {"copies": 4, "per_nm²": 2.8, "each_further_copy_eV": {"rev-vdW-DF2": -0.17, "r²SCAN+rVV10": -0.18, "optB88-vdW": -0.31, "RPBE": 0.53, "range": "0.84 eV, 282% of their mean size (0.14 eV without RPBE)", "signs": "differ, but only by RPBE's"}, "mean_of_all_copies_eV": {"rev-vdW-DF2": -0.16, "r²SCAN+rVV10": -0.19, "optB88-vdW": -0.3, "RPBE": 0.51}, "in_rev-vdW-DF2": {"copies_by_their_bonds": {"O to 1 Al and 1 Cu": 3, "O to 2 Al": 1}, "bonds_to_the_slab_Å": {"O–Al": "1.77 to 1.92", "O–Cu": "2.14 to 2.15"}, "to_the_nearest_other_copy_Å": "2.91 to 3.44", "mean_bader_charge_e": -0.85, "work_function_eV": 3.71, "largest_move_of_a_slab_atom_Å": 0.57, "the_last_copy_is_bonded": "O to 2 Al", "the_last_copy's_wavenumbers_cm-1": "89 107 161 179 289 414 966 1122 1150 1409 1430 1438 2932 3009 3018", "structure_Å": "C 4.57 5.32 2.38; O 5.35 5.67 1.23; C 7.57 1.13 2.33; O 8.31 1.67 1.24; C -0.10 5.89 2.51; O -0.48 5.77 1.15; C 8.48 4.77 2.17; O 8.23 4.54 0.77"}}, {"copies": 6, "per_nm²": 4.3, "mean_of_all_copies_eV": {"rev-vdW-DF2": -0.24, "r²SCAN+rVV10": -0.25, "optB88-vdW": -0.41, "RPBE": 0.5}, "in_rev-vdW-DF2": {"copies_by_their_bonds": {"O to 2 Al": 4, "O to 1 Al and 1 Cu": 2}, "bonds_to_the_slab_Å": {"O–Al": "1.78 to 1.93", "O–Cu": "2.17 to 2.19"}, "to_the_nearest_other_copy_Å": "2.86 to 3.23", "mean_bader_charge_e": -0.91, "work_function_eV": 3.17, "largest_move_of_a_slab_atom_Å": 0.94, "the_last_copy_is_bonded": "O to 2 Al", "the_last_copy's_wavenumbers_cm-1": "96 106 149 213 321 386 960 1121 1143 1409 1424 1436 2896 2968 3000", "structure_Å": "C 0.05 5.85 2.44; O -0.63 5.64 1.21; C 9.59 3.37 2.55; O 9.51 2.79 1.23; C 6.12 0.76 1.86; O 5.27 0.74 0.69; C 1.54 9.19 2.36; O 2.20 9.56 1.16; C 3.18 3.33 2.49; O 3.09 2.62 1.24; C 0.39 0.83 2.33; O 0.24 1.91 1.39"}}, {"copies": 8, "per_nm²": 5.7, "mean_of_all_copies_eV": {"rev-vdW-DF2": -0.17, "r²SCAN+rVV10": -0.17, "optB88-vdW": -0.33, "RPBE": 0.54}, "in_rev-vdW-DF2": {"copies_by_their_bonds": {"O to 2 Al": 4, "O to 1 Al": 2, "O to 1 Al and 1 Cu": 2}, "bonds_to_the_slab_Å": {"O–Al": "1.75 to 1.91", "O–Cu": "2.14"}, "to_the_nearest_other_copy_Å": "2.84 to 3.46", "mean_bader_charge_e": -0.89, "work_function_eV": 3.21, "largest_move_of_a_slab_atom_Å": 0.87, "the_last_copy_is_bonded": "O to 2 Al", "the_last_copy's_wavenumbers_cm-1": "64 109 185 197 282 464 963 1120 1152 1409 1430 1434 2906 2976 2998", "structure_Å": "C -1.44 7.03 2.80; O -0.81 6.41 1.70; C 1.46 9.01 2.35; O 2.15 9.46 1.18; C 9.42 3.58 2.40; O 9.28 2.78 1.21; C 7.51 9.02 2.35; O 8.19 9.46 1.18; C 5.80 0.66 2.19; O 5.16 0.64 0.89; C 3.38 3.59 2.40; O 3.24 2.78 1.21; C 4.62 7.03 2.80; O 5.25 6.41 1.70; C 11.88 0.65 2.17; O 11.21 0.65 0.89"}}, {"copies": 10, "per_nm²": 7.1, "mean_of_all_copies_eV": {"rev-vdW-DF2": -0.15, "r²SCAN+rVV10": -0.15, "optB88-vdW": -0.31, "RPBE": 0.63}, "in_rev-vdW-DF2": {"copies_by_their_bonds": {"O to 2 Al": 5, "O to 1 Al and 1 Cu": 2, "O to 1 Al": 2, "O to 2 Al and 1 Cu": 1}, "bonds_to_the_slab_Å": {"O–Al": "1.76 to 1.95", "O–Cu": "2.14 to 2.21"}, "to_the_nearest_other_copy_Å": "2.71 to 3.33", "mean_bader_charge_e": -0.9, "work_function_eV": 2.73, "largest_move_of_a_slab_atom_Å": 0.77, "the_last_copy_is_bonded": "O to 2 Al", "the_last_copy's_wavenumbers_cm-1": "104 151 164 216 291 399 1009 1126 1149 1405 1438 1445 2907 2973 2982", "structure_Å": "C 1.04 9.24 2.33; O 2.00 9.50 1.31; C 6.35 5.54 2.59; O 5.43 5.48 1.54; C 0.08 0.74 1.98; O -0.79 0.64 0.84; C 9.50 3.19 2.46; O 9.28 2.62 1.16; C 5.00 8.79 2.28; O 5.09 8.31 0.92; C 6.20 0.61 2.19; O 5.25 0.63 1.12; C 8.37 9.30 2.58; O 8.19 9.44 1.18; C -1.36 6.46 2.87; O -0.71 6.24 1.65; C 2.59 6.16 2.11; O 3.01 6.39 0.73; C 3.37 2.61 2.58; O 3.42 2.72 1.15"}}, {"copies": 12, "per_nm²": 8.5, "mean_of_all_copies_eV": {"rev-vdW-DF2": -0.05, "r²SCAN+rVV10": -0.06, "optB88-vdW": -0.21, "RPBE": 0.79}, "in_rev-vdW-DF2": {"copies_by_their_bonds": {"O to 2 Al": 6, "O to 1 Al": 4, "O to 1 Al and 1 Cu": 1, "O to 2 Al and 1 Cu": 1}, "bonds_to_the_slab_Å": {"O–Al": "1.76 to 2.00", "O–Cu": "2.17 to 2.18"}, "to_the_nearest_other_copy_Å": "2.79 to 3.21", "mean_bader_charge_e": -0.89, "work_function_eV": 2.65, "largest_move_of_a_slab_atom_Å": 0.87, "the_last_copy_is_bonded": "O to 2 Al", "the_last_copy's_wavenumbers_cm-1": "122 191 211 252 297 371 982 1123 1162 1407 1435 1441 2896 2962 3045", "structure_Å": "C 8.76 1.33 2.68; O 8.90 1.88 1.39; C 5.66 2.29 2.05; O 6.16 2.47 0.70; C 2.47 1.08 2.56; O 2.75 1.70 1.31; C 5.15 5.88 2.80; O 5.23 5.77 1.39; C 2.17 4.83 2.24; O 2.09 4.46 0.85; C -0.96 6.11 2.93; O -0.69 5.95 1.56; C 9.01 10.06 2.88; O 8.69 10.94 1.83; C -0.35 2.52 2.10; O 0.06 2.54 0.71; C 8.25 4.82 2.17; O 8.04 4.55 0.78; C 3.26 10.15 2.65; O 3.19 10.47 1.26; C 6.23 8.74 1.96; O 5.31 8.57 0.87; C 0.29 8.93 2.33; O 0.29 9.84 1.23"}}], "denser_layers": "With 14 copies DFT's relaxations left no such layer: one of the slab's atoms left its site (7 starts). So the last row is where the search ended, and a real layer may saturate before or after it.", "unevenness": "In rev-vdW-DF2 these counts lie above patches of a thinner and a denser layer: 4 (0.31 eV a cell). Either the copies gather into islands, or the denser layer rebuilds the face, or the cell or the search missed a lower arrangement.", "whether_the_methods_agree_on_further_copies": {"margin_eV": 0.05, "on_each_member's_sign": {"agree": 0, "disagree": 2}, "on_each_pair's_order": {"agree": 0, "disagree": 0, "too_close_to_tell": 1}}, "doubts": ["Some of these results are doubtful; see the notes after them."], "notes_on_the_results": {"doubts": ["With 6, 8, 12 in the cell, atoms of the slab move by up to 0.9 Å, which the listed structures don't show. So those energies include a lifting of atoms or a rebuilding of the face, which wasn't searched for itself. They can lie several eV a cell above the lowest, so no further copy's energy is listed between such a row and the next."]}, "run_times": ["a search for a fragment's layers with the learned potential PET-MAD (162 atoms): 7,580 s on 16 vCPUs (AMD EPYC).", "anneals by molecular dynamics, and relaxations with a learned potential, and not DFT, 9 runs (77 to 152 atoms): 69 to 155 s each on one shared H100.", "relaxations with a learned potential, and not DFT, 9 runs (77 to 152 atoms): 1 to 12 s each on one shared H100.", "rev-vdW-DF2 relaxation of a slab in our DFT code, 47 runs (72 to 152 atoms): 51 to 3,041 s each on 16 vCPUs (AMD EPYC, Intel Xeon).", "rev-vdW-DF2 single point on a slab in our DFT code, with a search for lower electronic states, 8 runs (72 to 132 atoms): 18 to 1,020 s each on 16 vCPUs (AMD EPYC, Intel Xeon).", "r²SCAN+rVV10 single point on a slab in our DFT code, with a search for lower electronic states, 7 runs (72 to 132 atoms): 142 to 423 s each on 16 vCPUs (AMD EPYC, Intel Xeon).", "optB88-vdW single point on a slab in our DFT code, with a search for lower electronic states, 7 runs (72 to 132 atoms): 32 to 177 s each on 16 vCPUs (AMD EPYC, Intel Xeon).", "RPBE single point on a slab in our DFT code, with a search for lower electronic states, 7 runs (72 to 132 atoms): 27 to 72 s each on 16 vCPUs (AMD EPYC).", "rev-vdW-DF2 force constants of an adsorbate by finite differences in our DFT code, 6 runs (77 to 132 atoms): 392 to 1,192 s each on 16 vCPUs (AMD EPYC, Intel Xeon)."]}